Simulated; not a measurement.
{"formula": "RuSi", "space_group": "P2_13", "property": "point defect", "of": {"defect": "C on Si's site"}, "method": {"name": "HSE06 supercell at one k-point, with the atoms relaxed from where r²SCAN left them after a search in PBEsol, and corrected for its size, with r²SCAN's changes of energy in a larger supercell of 160 atoms", "program": "VASP 6.6.1, with our DFT code for the band gap and the permittivities, and pydefect 0.10.1 for the correction", "known_error": "This sort of defect wasn't checked systematically, but donors' levels deeper than 0.1 eV were 0.3 eV from measured ones on average, and anion vacancies' 0.5 eV; those tests had no larger supercell and no relaxation in the hybrid."}, "notes": ["Charges from +2 to −2 were calculated, in a supercell of 72 atoms whose images lie 10.5 Å apart. There, at one mean-value k-point, away from Γ, VASP relaxed 16 defect structures with PBEsol, and then, with r²SCAN, the best at each charge that the defect held. A relaxation stops, often at its first step in the second functional, once it is predicted to gain under 4 meV more in the first or 8 meV in the second, and that gain is counted. One that runs out of steps may have up to 50 meV left. The size correction (after Kumagai and Oba) uses a static permittivity of 46, from our DFT code's perturbation theory with r²SCAN. That functional gives this crystal a direct gap of only 0.40 eV, so the permittivity is a rough one, from a coarse k-mesh that avoids the points of high symmetry.", "An electron that might trap itself beside it wasn't sought. Only the nearest neighbours are listed, so longer bonds may be left out.", "The remaining notes are on the crystal's structure and ground state.", "In an intermetallic compound, boride, carbide or silicide of a transition metal, the gap in r²SCAN can be too wide as well as too narrow."], "structure": {"cell": {"a": 4.705}, "sites": [["Ru", "4a", 0.1207, 0.1207, 0.1207], ["Si", "4a", 0.4125, 0.4125, 0.4125]], "relaxed_in": "r²SCAN", "starting_structure": "a calculated one from the Materials Project"}, "values": {"host_band_gap_eV": 0.76, "stable_charges": [0], "transition_levels": []}, "ground_state": {"method": "r²SCAN", "program": "our DFT code", "energy_above_hull_meV_per_atom": 0, "magnetic_order": "none"}, "notes_on_the_results": {"notes": ["VASP then relaxed the perfect cell and one of the defect's structures in HSE06, on the same lattice. The perfect cell's atoms moved by up to 0.02 Å, which gained 0.06 eV, and the defect's structures were given the same moves beforehand. The valence-band top is the perfect cell's highest level, moved by r²SCAN's step from its k-point to the true top. The gap of 0.76 eV is HSE06's by our DFT code on r²SCAN's structure, plus the 0.01 eV by which relaxing widened it at the cell's k-point.", "With r²SCAN, VASP also relaxed the states that are stable or nearly so in a larger supercell, of 160 atoms whose images lie 14.1 Å apart, and corrected them likewise. That changed their energies by +0.02 eV at 0. HSE06 wasn't run in that cell, and its energies at those charges are given the same changes.", "The defect is neutral at every Fermi level, with no level found in the gap. No positive state was found to be stable in the gap. No negative state was found to be stable in the gap.", "Counting from the valence-band top, the study from r²SCAN's energies, in HSE06's gap of 0.75 eV on r²SCAN's structure, has no level in the gap.", "At a charge of 0, it has 7 Ru at 2.10 to 2.86 Å, where Si had 7 Ru at 2.37 to 2.71 Å, and lies 0.3 Å off the site.", "The defect's own relaxation in HSE06 gained 0.01 eV at 0."]}, "run_times": {"this_property": ["Our DFT code, r²SCAN single point (8 atoms, 5×5×5 k-mesh): 2 s on 4 vCPUs (AMD EPYC).", "Our DFT code, HSE06 single point with band energies, 3 runs (8 atoms, 128 k-points): from 31 s (bands at 3 k-points) to 77 s (bands at 10 k-points) on 16 vCPUs (AMD EPYC), summing to 3.0 min.", "Our DFT code, r²SCAN single point with band energies (8 atoms, 250 k-points, bands at 4 k-points): 3 s on 4 vCPUs (AMD EPYC).", "Our DFT code, r²SCAN DFPT permittivity and Born charges with their ground state (8 atoms, 5×5×5 k-mesh): 69 s on 4 vCPUs (AMD EPYC).", "Our DFT code, r²SCAN DFPT Γ-point phonons with their ground state (8 atoms, 5×5×5 k-mesh): 4.8 min on 4 vCPUs (AMD EPYC).", "pydefect, finite-size charge corrections, 15 runs: 2 to 3 s each on 4 vCPUs (AMD EPYC), summing to 37 s.", "Its runs, timed or not, include those on the perfect crystal, and the semilocal search for the defect's structures."]}}